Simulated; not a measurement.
{"formula": "CaGe2O5", "space_group": "C2/c", "property": "barrier to an ion's migration", "of": {"ion": "Ca", "charge": 2, "mechanism": "vacancy", "path": "the easiest"}, "method": {"name": "HSE06 in a supercell, on paths from nudged elastic bands in the learned potential PET-MAD", "program": "The DFT code, with UPET 0.3.1 and ASE 3.30 for the paths", "known_error": ""}, "notes": ["The barrier is the least energy, above the lowest form of one isolated vacancy, at which the hops that were found join into an endless path. The energy to make the vacancy, its binding to other defects, and zero-point motion are left out.", "The supercell has 80 atoms and repeats every 8.8 Å, with the crystal's lattice held. The vacancy is made by removing Ca²⁺, against a uniform background charge, so no polaron goes with it. The lattice is r²SCAN's, and HSE06's own could give another barrier. The potential has no notion of charge, so its own energies may be those of another charge.", "The potential's own figures and the size corrections come from structures that the learned potential PET-MAD relaxed and DFT didn't. The potential was trained on r²SCAN, and has no notion of charge.", "Each energy has its own size correction, for the strain between the defect and its periodic copies, which the potential finds in a cell of 320 atoms. By a sum over point charges, the charge's interaction with its copies makes the barrier too high by about 1.1 eV divided by the static permittivity, which wasn't calculated.", "HSE06 samples the supercell's whole zone with one special k-point.", "Fixed settings of the search for hops, unless a run says otherwise: BFGS relaxes the defect's forms to 0.015 eV/Å or for 150 steps, whichever comes first. Each hop is first relaxed halfway along, in up to 5 of the roomiest ways past the atoms in between. Only hops that may bear on a barrier, and a few more, get a band, by one of those ways. Another way gets one only if its middle lies below that band's top, so a lower way can be missed. A band starts with 5 to 9 images between its ends, and has springs of 1 eV/Å² and the improved tangent. FIRE moves it to 0.3 eV/Å or for 25 steps, and then, with its top image climbing and looser limits for the others, to 0.04 eV/Å or for 80 steps. A band that passes a resting place is split there. A top image that hasn't settled is then moved on its own, by BFGS. A hop is given up if its ends relax to other places, if over 0.12 eV/Å is left on its top image, or if an atom jumps over 2.2 Å between images. In a larger cell BFGS relaxes each form and saddle to 0.01 eV/Å or for 110 steps, with a saddle kept from moving along its unstable mode, or along its band if none is found. It counts as lost there if its fastest atom's distance to one of its 4 nearest neighbours changes by over 0.3 Å. Any band still running 120 minutes into the search is stopped, and so is any relaxation at 180 minutes.", "Fixed settings of the denser bands in PET-MAD: up to 12 hops that still have no saddle, and may decide the easiest path or the barrier that was asked for, get such bands from two starts, and keep the lower. Those have 7 to 35 images between their ends, whatever number the run has set, and springs of 5 eV/Å². FIRE moves them whole for up to 250 steps, and only then do their top images climb, by BFGS. They are given up 220 minutes into the search, and in this potential the search's other two limits on time are 180 minutes longer than usual.", "Fixed settings of DFT's correction of a hop: it takes up to 10 quasi-Newton steps, which start from the potential's force constants and move no atom over 0.2 Å. They end once the next is predicted to change the energy by under 0.02 eV, or 0.06 after the last that is allowed, and that change is added. A saddle whose first forces reach 0.15 eV/Å (rms) is also tested by a step off it, if any step is left. HSE06 takes its own such steps after the semilocal functional's, from that one's geometry and force constants wherever it has settled the cell.", "The remaining notes are on the crystal's structure and ground state.", "A measured crystal that otherwise matches it is reported with a distortion to a lower symmetry, which the calculated one lacks.", "The gap in r²SCAN is typically 20 to 30% too narrow, by our tests."], "caution": "Some of these results are doubtful; see the notes after them.", "structure": {"cell": {"a": 6.558, "b": 8.786, "c": 6.887, "beta": 113.21}, "sites": [["Ca", "4e", 0, 0.3291, 0.25], ["Ge", "4a", 0, 0, 0], ["Ge", "4e", 0, 0.685, 0.25], ["O", "4e", 0, 0.0689, 0.25], ["O", "8f", 0.1055, 0.202, 0.6017], ["O", "8f", 0.1934, 0.44, 0.9267]], "relaxed_in": "r²SCAN", "starting_structure": "a calculated one from the Materials Project"}, "values": {"barrier_eV": 3.13, "path_crosses_the_crystal": "along [101]", "hops_calculated_in_DFT": [{"between": "two Ca sites", "length_Å": 3.95, "saddle_above_the_lowest_form_eV": 3.13}, {"between": "two Ca sites", "length_Å": 4.57, "direction": "in the bc plane", "saddle_above_the_lowest_form_eV": 3.56}], "neighbours_of_the_moving_ion": {"at_the_limiting_saddle": "4 O at 2.04 to 2.37 Å, 2 more O at 2.62 Å and 4 Ge at 2.92 to 3.11 Å", "nearest_other_atom_there": "O at 3.50 Å", "nearest_O_there_had_they_not_moved": "1.44 to 2.45 Å", "nearest_O_when_it_is_on_its_lattice_site": "7 at 2.29 to 2.50 Å"}, "size_correction_in_the_barrier_eV": -0.2, "by_the_learned_potential_alone": {"barrier_eV": 3.32, "energies_along_the_limiting_hop_without_size_correction_eV": [0.0, 0.44, 1.59, 2.81, 3.52, 2.84, 1.66, 0.47, 0.01], "limiting_hop_bows_by_Å": 0.1}}, "ground_state": {"method": "r²SCAN", "program": "dft", "energy_above_hull_meV_per_atom": 0, "magnetic_order": "none"}, "notes_on_the_results": {"notes": ["For comparison, r²SCAN by the DFT code puts the limiting saddle 3.26 eV above the same form of the vacancy, with the same correction for the cell's size, where HSE06 has 3.13.", "On the vacancy as r²SCAN had relaxed it, HSE06 found forces of 0.11 eV/Å (rms), and took 1 step, which moved atoms by up to 0.02 Å. On the saddle as r²SCAN had relaxed it, HSE06 found forces of 0.10 eV/Å (rms), and took 1 step, which moved atoms by up to 0.04 Å.", "HSE06's barrier was sought only for the easiest path. In the semilocal functional, the easiest path takes 3.26 eV, and joining hops into one network in all three directions takes 3.63 eV, by a calculation that rests partly on structures which only the potential relaxed.", "The potential's own barrier is rough, as any over 3 eV is, since a potential learns few cells that are so squeezed.", "In the supercell the potential has 3.52 eV for the saddle that limits its own easiest path, and on the same structures, with no atom moved, a second potential, PET-OMat, has 3.49 eV.", "The search follows a limited number of forms and hops, and can miss a lower path. Of 4 candidate hops, 2 were followed to a saddle. The search dropped 2 of the 4 beforehand, for lying over about 5 eV halfway or for sliding to another resting place."]}, "run_times": {"this_property": ["HSE06 single point, 7 runs: from 16 s (16 atoms, 3×3×3 k-mesh) to 81 s (79 atoms, 1 k-point, charged cell) on 16 vCPUs (Intel Xeon), summing to 7.2 min.", "r²SCAN single point, 7 runs: from 11 s (16 atoms, 3×3×3 k-mesh) to 34 s (79 atoms, 1 k-point, charged cell) on 4 vCPUs (Intel Xeon), summing to 2.6 min.", "The learned potential PET-MAD, relaxations and nudged elastic bands for a vacancy's hops, then single points of the smaller cell in PET-OMat (79 atoms, at least 2 paths, minima and saddles relaxed again with 319 atoms): 4.1 min on 16 vCPUs (AMD EPYC).", "The learned potential PET-MAD, finite-difference Hessian to precondition DFT's steps, 3 runs (79 atoms): 75 to 88 s each on 4 vCPUs (AMD EPYC), summing to 4.2 min.", "Together these used 3.5 vCPU-hours."]}}